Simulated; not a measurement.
{"material": "amorphous Ta₀.₉Al₀.₁O₂.₀₆N₀.₂₃ on GaN", "family": "amorphous insulators on GaN and silicon carbide", "design": {"channel": "GaN", "host": "Ta", "guest": "Al", "share": 0.1, "nitrogen": 0.1}, "what": "one periodic stack of amorphous Ta₀.₉Al₀.₁O₂.₀₆N₀.₂₃ and GaN(0001), with two interfaces", "formula": "Al3Ga120Ta29H18N128O74", "method": "Quenched from the melt with the learned potential PET-MAD, and partly relaxed in r²SCAN with the channel's inner planes held. The barriers use this stack's line-up, HSE06 edges for the channel, and dielectric-dependent PBE0 edges for the vibrating glass. The channel is two mirrored halves, whose backs are capped with hydrogen and face each other across a gap.", "check_against_measurements": {"summary": "Barriers for holes were compared with 18 photoemission values from three groups, mostly of simple oxides on GaN. A change of insulator within one group's values was 0.63 eV off, against 1.03 eV for predicting no change, but among the metal oxides alone it was hardly better than predicting no change. Barriers for electrons failed the same check (1.6 eV off, no better than no change), and oxynitrides, the interface's own dipole and the other properties are unchecked.", "properties": {"barrier for holes": {"bar": "missed, with an error in a change of 0.63 eV, where 0.5 was allowed and predicting no change gives 1.03", "least_change_taken_as_resolved": "0.65 eV"}}, "failed": {"barrier for electrons": "an error in a change of 1.63 eV, against a bar of 0.50 and 1.60 for predicting no change"}}, "known_limit": "Against 12 measured cases on GaN and SiC, ten of this method's conduction edges were within about 0.8 eV, as often high as low. MgO's was about 3 eV too low, and that of an oxide of Al and Ti 1.5 eV too high. So a change in the barrier for electrons between insulators was no better than predicting none.", "caveats": ["By our own rule, a cell is partly crystallised if its cations' strongest Bragg peak is over half a perfect crystal's. Glassy ones have 0.15 to 0.4 of it, and some lie between.", "The hybrid's gaps of these glasses can miss those of real films by about 2 eV either way. Silica's is 9.9 eV against a measured 8.9 (Afanas'ev and Stesmans, 2000), and MgO's barriers on GaN are 2.3 eV for holes and 0.1 for electrons, against a measured 1.2 and 2.8 (Supardan and colleagues, 2019)."], "against_photoemission": "This very pair wasn't compared. In the check's Ta₂O₅ on GaN, the insulator's conduction edge over the channel's valence edge is 0.78 eV above one group's measured value, and the barrier for holes is 0.44 eV above one group's measured value. Nitrogen moves the valence edge, and this design may miss by another amount.", "quench_ps": 13.8, "partly_crystallised": false, "strongest_bragg_peak_of_the_cations": 0.323, "barriers_ev": {"electrons": 1.071, "holes": 0.736}, "r2scan_gap_at_one_k_point_ev": 1.853, "largest_force_left_ev_angstrom": 0.133, "structure_from_learned_potential": {"lattice_angstrom": [[9.567, 5.524, 0.0], [-9.567, 5.524, 0.0], [0.0, 0.0, 46.728]], "sites_fractional": [["Ga", 0.9998, 0.5032, 0.5977], ["Ga", 0.1658, 0.8323, 0.6001], ["Ga", 0.9977, 0.0049, 0.6024], ["Ga", 0.1626, 0.3385, 0.5959], ["Ga", 0.3318, 0.6656, 0.6016], ["Ga", 0.327, 0.1648, 0.6002], ["Ga", 0.4895, 0.4971, 0.6007], ["Ga", 0.6674, 0.8332, 0.6015], ["Ga", 0.4947, 0.0003, 0.602], ["Ga", 0.6593, 0.3279, 0.6009], ["Ga", 0.8276, 0.6648, 0.6002], ["Ga", 0.828, 0.1688, 0.5985], ["N", 0.17, 0.6704, 0.5858], ["N", 0.3293, 0.9986, 0.5862], ["N", 0.1627, 0.1686, 0.5863], ["N", 0.3299, 0.5041, 0.5849], ["N", 0.5001, 0.834, 0.5885], ["N", 0.4951, 0.3326, 0.5875], ["N", 0.6605, 0.663, 0.5873], ["N", 0.8314, 0.0011, 0.5869], ["N", 0.6589, 0.1627, 0.5862], ["N", 0.8261, 0.497, 0.587], ["N", 0.9978, 0.8351, 0.5881], ["N", 0.9929, 0.3351, 0.5843], ["Ga", 0.1683, 0.6678, 0.5445], ["Ga", 0.3333, 0.9997, 0.5449], ["Ga", 0.1662, 0.166, 0.5447], ["Ga", 0.3337, 0.5017, 0.544], ["Ga", 0.5002, 0.8336, 0.5459], ["Ga", 0.4994, 0.3333, 0.5453], ["Ga", 0.6656, 0.6662, 0.5453], ["Ga", 0.8334, 0.9998, 0.5452], ["Ga", 0.6651, 0.1657, 0.5448], ["Ga", 0.8316, 0.4992, 0.5449], ["Ga", 0.0002, 0.8341, 0.5455], ["Ga", 0.9986, 0.3335, 0.5435], ["N", 0.0, 0.5, 0.5312], ["N", 0.1667, 0.8333, 0.5312], ["N", 0.0, 0.0, 0.5312], ["N", 0.1667, 0.3333, 0.5312], ["N", 0.3333, 0.6667, 0.5312], ["N", 0.3333, 0.1667, 0.5312], ["N", 0.5, 0.5, 0.5312], ["N", 0.6667, 0.8333, 0.5312], ["N", 0.5, 0.0, 0.5312], ["N", 0.6667, 0.3333, 0.5312], ["N", 0.8333, 0.6667, 0.5312], ["N", 0.8333, 0.1667, 0.5312], ["Ga", 0.0, 0.5, 0.4893], ["Ga", 0.1667, 0.8333, 0.4893], ["Ga", 0.0, 0.0, 0.4893], ["Ga", 0.1667, 0.3333, 0.4893], ["Ga", 0.3333, 0.6667, 0.4893], ["Ga", 0.3333, 0.1667, 0.4893], ["Ga", 0.5, 0.5, 0.4893], ["Ga", 0.6667, 0.8333, 0.4893], ["Ga", 0.5, 0.0, 0.4893], ["Ga", 0.6667, 0.3333, 0.4893], ["Ga", 0.8333, 0.6667, 0.4893], ["Ga", 0.8333, 0.1667, 0.4893], ["N", 0.1667, 0.6667, 0.4756], ["N", 0.3333, 1.0, 0.4756], ["N", 0.1667, 0.1667, 0.4756], ["N", 0.3333, 0.5, 0.4756], ["N", 0.5, 0.8333, 0.4756], ["N", 0.5, 0.3333, 0.4756], ["N", 0.6667, 0.6667, 0.4756], ["N", 0.8333, 1.0, 0.4756], ["N", 0.6667, 0.1667, 0.4756], ["N", 0.8333, 0.5, 0.4756], ["N", 0.0, 0.8333, 0.4756], ["N", 1.0, 0.3333, 0.4756], ["Ga", 0.1667, 0.6667, 0.4337], ["Ga", 0.3333, 1.0, 0.4337], ["Ga", 0.1667, 0.1667, 0.4337], ["Ga", 0.3333, 0.5, 0.4337], ["Ga", 0.5, 0.8333, 0.4337], ["Ga", 0.5, 0.3333, 0.4337], ["Ga", 0.6667, 0.6667, 0.4337], ["Ga", 0.8333, 1.0, 0.4337], ["Ga", 0.6667, 0.1667, 0.4337], ["Ga", 0.8333, 0.5, 0.4337], ["Ga", 0.0, 0.8333, 0.4337], ["Ga", 1.0, 0.3333, 0.4337], ["N", 0.0, 0.5, 0.42], ["N", 0.1667, 0.8333, 0.42], ["N", 0.0, 0.0, 0.42], ["N", 0.1667, 0.3333, 0.42], ["N", 0.3333, 0.6667, 0.42], ["N", 0.3333, 0.1667, 0.42], ["N", 0.5, 0.5, 0.42], ["N", 0.6667, 0.8333, 0.42], ["N", 0.5, 0.0, 0.42], ["N", 0.6667, 0.3333, 0.42], ["N", 0.8333, 0.6667, 0.42], ["N", 0.8333, 0.1667, 0.42], ["Ga", 0.0, 0.5, 0.3781], ["Ga", 0.1667, 0.8333, 0.3781], ["Ga", 0.0, 0.0, 0.3781], ["Ga", 0.1667, 0.3333, 0.3781], ["Ga", 0.3333, 0.6667, 0.3781], ["Ga", 0.3333, 0.1667, 0.3781], ["Ga", 0.5, 0.5, 0.3781], ["Ga", 0.6667, 0.8333, 0.3781], ["Ga", 0.5, 0.0, 0.3781], ["Ga", 0.6667, 0.3333, 0.3781], ["Ga", 0.8333, 0.6667, 0.3781], ["Ga", 0.8333, 0.1667, 0.3781], ["N", 0.1667, 0.6667, 0.3644], ["N", 0.3333, 1.0, 0.3644], ["N", 0.1667, 0.1667, 0.3644], ["N", 0.3333, 0.5, 0.3644], ["N", 0.5, 0.8333, 0.3644], ["N", 0.5, 0.3333, 0.3644], ["N", 0.6667, 0.6667, 0.3644], ["N", 0.8333, 1.0, 0.3644], ["N", 0.6667, 0.1667, 0.3644], ["N", 0.8333, 0.5, 0.3644], ["N", 0.0, 0.8333, 0.3644], ["N", 1.0, 0.3333, 0.3644], ["H", 0.3333, 1.0, 0.3426], ["H", 0.1667, 0.1667, 0.3426], ["H", 0.3333, 0.5, 0.3426], ["H", 0.5, 0.8333, 0.3426], ["H", 0.6667, 0.6667, 0.3426], ["H", 0.6667, 0.1667, 0.3426], ["H", 0.8333, 0.5, 0.3426], ["H", 0.0, 0.8333, 0.3426], ["H", 1.0, 0.3333, 0.3426], ["Ga", 0.0037, 0.5002, 0.0017], ["Ga", 0.1691, 0.8357, 0.0041], ["Ga", 0.9993, 0.9995, 0.9997], ["Ga", 0.1672, 0.3331, 0.9985], ["Ga", 0.3333, 0.6659, 0.0005], ["Ga", 0.3364, 0.171, 0.0009], ["Ga", 0.5005, 0.5003, 0.0001], ["Ga", 0.6674, 0.8333, 0.9999], ["Ga", 0.4985, 0.9969, 0.998], ["Ga", 0.668, 0.3349, 0.0011], ["Ga", 0.8415, 0.6661, 0.9981], ["Ga", 0.8341, 0.1668, 0.0026], ["N", 0.1689, 0.667, 0.0149], ["N", 0.3384, 0.0055, 0.0138], ["N", 0.1658, 0.1663, 0.013], ["N", 0.3326, 0.4974, 0.0137], ["N", 0.5011, 0.8341, 0.0137], ["N", 0.5029, 0.3368, 0.0144], ["N", 0.6721, 0.6659, 0.012], ["N", 0.8328, 0.998, 0.0137], ["N", 0.6638, 0.1649, 0.013], ["N", 0.8361, 0.4999, 0.0139], ["N", 0.9992, 0.8346, 0.0142], ["N", 0.0038, 0.3332, 0.0148], ["Ga", 0.1673, 0.6661, 0.0563], ["Ga", 0.3353, 0.0017, 0.0557], ["Ga", 0.1662, 0.1669, 0.0551], ["Ga", 0.3328, 0.4991, 0.0554], ["Ga", 0.5002, 0.8339, 0.0553], ["Ga", 0.5005, 0.3342, 0.0559], ["Ga", 0.6678, 0.6664, 0.0547], ["Ga", 0.8332, 0.9991, 0.0556], ["Ga", 0.6655, 0.166, 0.0553], ["Ga", 0.8338, 0.5005, 0.0556], ["Ga", 0.9988, 0.8333, 0.0558], ["Ga", 0.0015, 0.3336, 0.056], ["N", 0.0, 0.5, 0.0693], ["N", 0.1667, 0.8333, 0.0693], ["N", 0.0, 0.0, 0.0693], ["N", 0.1667, 0.3333, 0.0693], ["N", 0.3333, 0.6667, 0.0693], ["N", 0.3333, 0.1667, 0.0693], ["N", 0.5, 0.5, 0.0693], ["N", 0.6667, 0.8333, 0.0693], ["N", 0.5, 0.0, 0.0693], ["N", 0.6667, 0.3333, 0.0693], ["N", 0.8333, 0.6667, 0.0693], ["N", 0.8333, 0.1667, 0.0693], ["Ga", 0.0, 0.5, 0.1112], ["Ga", 0.1667, 0.8333, 0.1112], ["Ga", 0.0, 0.0, 0.1112], ["Ga", 0.1667, 0.3333, 0.1112], ["Ga", 0.3333, 0.6667, 0.1112], ["Ga", 0.3333, 0.1667, 0.1112], ["Ga", 0.5, 0.5, 0.1112], ["Ga", 0.6667, 0.8333, 0.1112], ["Ga", 0.5, 0.0, 0.1112], ["Ga", 0.6667, 0.3333, 0.1112], ["Ga", 0.8333, 0.6667, 0.1112], ["Ga", 0.8333, 0.1667, 0.1112], ["N", 0.1667, 0.6667, 0.1249], ["N", 0.3333, 1.0, 0.1249], ["N", 0.1667, 0.1667, 0.1249], ["N", 0.3333, 0.5, 0.1249], ["N", 0.5, 0.8333, 0.1249], ["N", 0.5, 0.3333, 0.1249], ["N", 0.6667, 0.6667, 0.1249], ["N", 0.8333, 1.0, 0.1249], ["N", 0.6667, 0.1667, 0.1249], ["N", 0.8333, 0.5, 0.1249], ["N", 0.0, 0.8333, 0.1249], ["N", 1.0, 0.3333, 0.1249], ["Ga", 0.1667, 0.6667, 0.1667], ["Ga", 0.3333, 1.0, 0.1667], ["Ga", 0.1667, 0.1667, 0.1667], ["Ga", 0.3333, 0.5, 0.1667], ["Ga", 0.5, 0.8333, 0.1667], ["Ga", 0.5, 0.3333, 0.1667], ["Ga", 0.6667, 0.6667, 0.1667], ["Ga", 0.8333, 1.0, 0.1667], ["Ga", 0.6667, 0.1667, 0.1667], ["Ga", 0.8333, 0.5, 0.1667], ["Ga", 0.0, 0.8333, 0.1667], ["Ga", 1.0, 0.3333, 0.1667], ["N", 0.0, 0.5, 0.1804], ["N", 0.1667, 0.8333, 0.1804], ["N", 0.0, 0.0, 0.1804], ["N", 0.1667, 0.3333, 0.1804], ["N", 0.3333, 0.6667, 0.1804], ["N", 0.3333, 0.1667, 0.1804], ["N", 0.5, 0.5, 0.1804], ["N", 0.6667, 0.8333, 0.1804], ["N", 0.5, 0.0, 0.1804], ["N", 0.6667, 0.3333, 0.1804], ["N", 0.8333, 0.6667, 0.1804], ["N", 0.8333, 0.1667, 0.1804], ["Ga", 0.0, 0.5, 0.2223], ["Ga", 0.1667, 0.8333, 0.2223], ["Ga", 0.0, 0.0, 0.2223], ["Ga", 0.1667, 0.3333, 0.2223], ["Ga", 0.3333, 0.6667, 0.2223], ["Ga", 0.3333, 0.1667, 0.2223], ["Ga", 0.5, 0.5, 0.2223], ["Ga", 0.6667, 0.8333, 0.2223], ["Ga", 0.5, 0.0, 0.2223], ["Ga", 0.6667, 0.3333, 0.2223], ["Ga", 0.8333, 0.6667, 0.2223], ["Ga", 0.8333, 0.1667, 0.2223], ["N", 0.1667, 0.6667, 0.236], ["N", 0.3333, 1.0, 0.236], ["N", 0.1667, 0.1667, 0.236], ["N", 0.3333, 0.5, 0.236], ["N", 0.5, 0.8333, 0.236], ["N", 0.5, 0.3333, 0.236], ["N", 0.6667, 0.6667, 0.236], ["N", 0.8333, 1.0, 0.236], ["N", 0.6667, 0.1667, 0.236], ["N", 0.8333, 0.5, 0.236], ["N", 0.0, 0.8333, 0.236], ["N", 1.0, 0.3333, 0.236], ["H", 0.3333, 1.0, 0.2578], ["H", 0.1667, 0.1667, 0.2578], ["H", 0.3333, 0.5, 0.2578], ["H", 0.5, 0.8333, 0.2578], ["H", 0.6667, 0.6667, 0.2578], ["H", 0.6667, 0.1667, 0.2578], ["H", 0.8333, 0.5, 0.2578], ["H", 0.0, 0.8333, 0.2578], ["H", 1.0, 0.3333, 0.2578], ["O", 0.6502, 0.8123, 0.9604], ["O", 0.4167, 0.7685, 0.9119], ["Ta", 0.4337, 0.9607, 0.9198], ["Al", 0.3383, 0.8264, 0.6568], ["O", 0.198, 0.2868, 0.6781], ["N", 0.9258, 0.2586, 0.6866], ["Ta", 0.127, 0.0719, 0.7532], ["O", 0.5409, 0.8502, 0.8325], ["Ta", 0.5882, 0.4978, 0.7103], ["Ta", 0.843, 0.1223, 0.7208], ["Ta", 0.9782, 0.3278, 0.9408], ["O", 0.936, 0.1346, 0.8308], ["Ta", 0.2981, 0.9111, 0.7237], ["O", 0.8262, 0.9761, 0.6921], ["O", 0.7553, 0.1052, 0.8706], ["N", 0.9988, 0.8467, 0.9094], ["O", 0.8554, 0.1851, 0.9639], ["O", 0.7611, 0.5193, 0.9019], ["O", 0.257, 0.9151, 0.9168], ["O", 0.2442, 0.3048, 0.8066], ["O", 0.3002, 0.2423, 0.7554], ["Ta", 0.016, 0.0314, 0.921], ["O", 0.546, 0.1596, 0.9127], ["O", 0.1675, 0.5032, 0.6902], ["Ta", 0.4814, 0.1763, 0.6691], ["Ta", 0.6336, 0.203, 0.7382], ["Ta", 0.4088, 0.6557, 0.8366], ["O", 0.3531, 0.2236, 0.9627], ["O", 0.3769, 0.5945, 0.7987], ["O", 0.8455, 0.4872, 0.8175], ["O", 0.2967, 0.0339, 0.6863], ["N", 0.4366, 0.0766, 0.7381], ["O", 0.1746, 0.8375, 0.9654], ["Ta", 0.6483, 0.357, 0.8135], ["Ta", 0.5016, 0.6789, 0.9394], ["Ta", 0.9982, 0.4604, 0.7069], ["O", 0.0067, 0.8473, 0.6765], ["O", 0.1734, 0.8301, 0.6426], ["O", 0.9319, 0.9947, 0.8797], ["Ta", 0.8238, 0.8374, 0.6688], ["O", 0.6589, 0.2827, 0.7774], ["Al", 0.7726, 0.2681, 0.6645], ["O", 0.6641, 0.3579, 0.9619], ["O", 0.0223, 0.6991, 0.8568], ["O", 0.9943, 0.1136, 0.7381], ["O", 0.1046, 0.9812, 0.8446], ["O", 0.8594, 0.4524, 0.6773], ["N", 0.0078, 0.0276, 0.6438], ["O", 0.9398, 0.1539, 0.9145], ["O", 0.4871, 0.5687, 0.8549], ["O", 0.7018, 0.8278, 0.6402], ["O", 0.1445, 0.2461, 0.8624], ["Ta", 0.235, 0.585, 0.8987], ["O", 0.844, 0.1964, 0.6375], ["O", 0.4636, 0.9872, 0.6413], ["O", 0.484, 0.9803, 0.9584], ["O", 0.3302, 0.6704, 0.6425], ["O", 0.3523, 0.8341, 0.6934], ["O", 0.2002, 0.168, 0.915], ["O", 0.3498, 0.6618, 0.9619], ["Ta", 0.9711, 0.2168, 0.8723], ["N", 0.6245, 0.1792, 0.6912], ["O", 0.4261, 0.4789, 0.6374], ["N", 0.6782, 0.0528, 0.7406], ["O", 0.641, 0.2837, 0.6397], ["Ta", 0.2141, 0.6035, 0.7681], ["Ta", 0.5957, 0.0291, 0.8499], ["O", 0.4793, 0.5076, 0.9597], ["O", 0.2561, 0.4687, 0.7549], ["O", 0.6123, 0.4106, 0.8516], ["O", 0.9926, 0.9964, 0.9597], ["Ta", 0.6695, 0.3445, 0.9233], ["O", 0.865, 0.3078, 0.7327], ["O", 0.1335, 0.3639, 0.6341], ["O", 0.6745, 0.4058, 0.7254], ["O", 0.5911, 0.1706, 0.8288], ["O", 0.3075, 0.7813, 0.7526], ["Ta", 0.3395, 0.335, 0.9352], ["O", 0.1325, 0.9197, 0.7359], ["O", 0.0598, 0.5406, 0.7457], ["O", 0.1299, 0.6022, 0.8041], ["O", 0.3402, 0.5032, 0.9145], ["O", 0.4985, 0.3783, 0.9106], ["N", 0.0626, 0.025, 0.7893], ["O", 0.8362, 0.6742, 0.6404], ["O", 0.1091, 0.6373, 0.9136], ["Ta", 0.0251, 0.2081, 0.6583], ["O", 0.3098, 0.1318, 0.6386], ["O", 0.5145, 0.5104, 0.7459], ["O", 0.4922, 0.3411, 0.6842], ["O", 0.8317, 0.3322, 0.9187], ["O", 0.6091, 0.6665, 0.9072], ["Ta", 0.3765, 0.413, 0.7762], ["O", 0.8937, 0.6648, 0.9597], ["Ta", 0.0175, 0.5496, 0.8374], ["Ta", 0.0531, 0.7449, 0.9366], ["Ta", 0.1016, 0.1347, 0.824], ["O", 0.4442, 0.5508, 0.6938], ["O", 0.0202, 0.5616, 0.6349], ["Ta", 0.3116, 0.4877, 0.6665], ["O", 0.4574, 0.9665, 0.8755], ["O", 0.0548, 0.66, 0.6986], ["O", 0.9636, 0.3759, 0.8535], ["O", 0.0836, 0.3934, 0.9012], ["O", 0.1616, 0.3295, 0.9569], ["O", 0.7799, 0.7093, 0.8594], ["O", 0.0191, 0.4858, 0.9626], ["Al", 0.1636, 0.9912, 0.6589], ["Ta", 0.9764, 0.6531, 0.6624], ["N", 0.2411, 0.6115, 0.858], ["Ta", 0.9671, 0.8422, 0.8686], ["Ta", 0.6344, 0.5504, 0.8797], ["O", 0.5287, 0.4179, 0.7981], ["O", 0.7307, 0.6714, 0.6932]]}, "structure_after_r2scan": {"lattice_angstrom": [[9.567, 5.524, 0.0], [-9.567, 5.524, 0.0], [0.0, 0.0, 46.728]], "sites_fractional": [["Ga", 0.0021, 0.5028, 0.5979], ["Ga", 0.1685, 0.8315, 0.6002], ["Ga", 0.0001, 0.0039, 0.6025], ["Ga", 0.1644, 0.3377, 0.5963], ["Ga", 0.3339, 0.6643, 0.6016], ["Ga", 0.3294, 0.164, 0.6004], ["Ga", 0.492, 0.4961, 0.6006], ["Ga", 0.6698, 0.8329, 0.602], ["Ga", 0.4971, 0.9992, 0.6019], ["Ga", 0.6622, 0.3272, 0.6011], ["Ga", 0.8302, 0.6647, 0.6004], ["Ga", 0.8305, 0.1681, 0.5988], ["N", 0.1721, 0.6696, 0.5859], ["N", 0.3316, 0.998, 0.5862], ["N", 0.165, 0.1683, 0.5865], ["N", 0.3317, 0.503, 0.5851], ["N", 0.5021, 0.8329, 0.5886], ["N", 0.4979, 0.3316, 0.5876], ["N", 0.6628, 0.6629, 0.5875], ["N", 0.8336, 0.0005, 0.5871], ["N", 0.6616, 0.1623, 0.5864], ["N", 0.8284, 0.4968, 0.5872], ["N", 0.0005, 0.8346, 0.5881], ["N", 0.9953, 0.3347, 0.5845], ["Ga", 0.1686, 0.6678, 0.5446], ["Ga", 0.3335, 0.9996, 0.5449], ["Ga", 0.1663, 0.166, 0.5448], ["Ga", 0.3337, 0.5015, 0.5441], ["Ga", 0.5005, 0.8335, 0.546], ["Ga", 0.4998, 0.3331, 0.5454], ["Ga", 0.6659, 0.6663, 0.5454], ["Ga", 0.8336, 0.9998, 0.5453], ["Ga", 0.6654, 0.1657, 0.5449], ["Ga", 0.8319, 0.4993, 0.5451], ["Ga", 0.0006, 0.8341, 0.5456], ["Ga", 0.9989, 0.3334, 0.5437], ["N", 0.0, 0.5, 0.5312], ["N", 0.1667, 0.8333, 0.5312], ["N", 0.0, 0.0, 0.5312], ["N", 0.1667, 0.3333, 0.5312], ["N", 0.3333, 0.6667, 0.5312], ["N", 0.3333, 0.1667, 0.5312], ["N", 0.5, 0.5, 0.5312], ["N", 0.6667, 0.8333, 0.5312], ["N", 0.5, 0.0, 0.5312], ["N", 0.6667, 0.3333, 0.5312], ["N", 0.8333, 0.6667, 0.5312], ["N", 0.8333, 0.1667, 0.5312], ["Ga", 0.0, 0.5, 0.4893], ["Ga", 0.1667, 0.8333, 0.4893], ["Ga", 0.0, 0.0, 0.4893], ["Ga", 0.1667, 0.3333, 0.4893], ["Ga", 0.3333, 0.6667, 0.4893], ["Ga", 0.3333, 0.1667, 0.4893], ["Ga", 0.5, 0.5, 0.4893], ["Ga", 0.6667, 0.8333, 0.4893], ["Ga", 0.5, 0.0, 0.4893], ["Ga", 0.6667, 0.3333, 0.4893], ["Ga", 0.8333, 0.6667, 0.4893], ["Ga", 0.8333, 0.1667, 0.4893], ["N", 0.1667, 0.6667, 0.4756], ["N", 0.3333, 1.0, 0.4756], ["N", 0.1667, 0.1667, 0.4756], ["N", 0.3333, 0.5, 0.4756], ["N", 0.5, 0.8333, 0.4756], ["N", 0.5, 0.3333, 0.4756], ["N", 0.6667, 0.6667, 0.4756], ["N", 0.8333, 1.0, 0.4756], ["N", 0.6667, 0.1667, 0.4756], ["N", 0.8333, 0.5, 0.4756], ["N", 0.0, 0.8333, 0.4756], ["N", 1.0, 0.3333, 0.4756], ["Ga", 0.1667, 0.6667, 0.4337], ["Ga", 0.3333, 1.0, 0.4337], ["Ga", 0.1667, 0.1667, 0.4337], ["Ga", 0.3333, 0.5, 0.4337], ["Ga", 0.5, 0.8333, 0.4337], ["Ga", 0.5, 0.3333, 0.4337], ["Ga", 0.6667, 0.6667, 0.4337], ["Ga", 0.8333, 1.0, 0.4337], ["Ga", 0.6667, 0.1667, 0.4337], ["Ga", 0.8333, 0.5, 0.4337], ["Ga", 0.0, 0.8333, 0.4337], ["Ga", 1.0, 0.3333, 0.4337], ["N", 0.0, 0.5, 0.42], ["N", 0.1667, 0.8333, 0.42], ["N", 0.0, 0.0, 0.42], ["N", 0.1667, 0.3333, 0.42], ["N", 0.3333, 0.6667, 0.42], ["N", 0.3333, 0.1667, 0.42], ["N", 0.5, 0.5, 0.42], ["N", 0.6667, 0.8333, 0.42], ["N", 0.5, 0.0, 0.42], ["N", 0.6667, 0.3333, 0.42], ["N", 0.8333, 0.6667, 0.42], ["N", 0.8333, 0.1667, 0.42], ["Ga", 0.0, 0.5, 0.3781], ["Ga", 0.1667, 0.8333, 0.3781], ["Ga", 0.0, 0.0, 0.3781], ["Ga", 0.1667, 0.3333, 0.3781], ["Ga", 0.3333, 0.6667, 0.3781], ["Ga", 0.3333, 0.1667, 0.3781], ["Ga", 0.5, 0.5, 0.3781], ["Ga", 0.6667, 0.8333, 0.3781], ["Ga", 0.5, 0.0, 0.3781], ["Ga", 0.6667, 0.3333, 0.3781], ["Ga", 0.8333, 0.6667, 0.3781], ["Ga", 0.8333, 0.1667, 0.3781], ["N", 0.1667, 0.6667, 0.3644], ["N", 0.3333, 1.0, 0.3644], ["N", 0.1667, 0.1667, 0.3644], ["N", 0.3333, 0.5, 0.3644], ["N", 0.5, 0.8333, 0.3644], ["N", 0.5, 0.3333, 0.3644], ["N", 0.6667, 0.6667, 0.3644], ["N", 0.8333, 1.0, 0.3644], ["N", 0.6667, 0.1667, 0.3644], ["N", 0.8333, 0.5, 0.3644], ["N", 0.0, 0.8333, 0.3644], ["N", 1.0, 0.3333, 0.3644], ["H", 0.3333, 1.0, 0.3426], ["H", 0.1667, 0.1667, 0.3426], ["H", 0.3333, 0.5, 0.3426], ["H", 0.5, 0.8333, 0.3426], ["H", 0.6667, 0.6667, 0.3426], ["H", 0.6667, 0.1667, 0.3426], ["H", 0.8333, 0.5, 0.3426], ["H", 0.0, 0.8333, 0.3426], ["H", 1.0, 0.3333, 0.3426], ["Ga", 0.0039, 0.4999, 0.0015], ["Ga", 0.169, 0.8361, 0.0039], ["Ga", 0.999, 0.9996, 0.9994], ["Ga", 0.1667, 0.3332, 0.998], ["Ga", 0.3343, 0.6663, 0.0004], ["Ga", 0.336, 0.1713, 0.0008], ["Ga", 0.5004, 0.5004, 0.0001], ["Ga", 0.6673, 0.8333, 0.0001], ["Ga", 0.4988, 0.9969, 0.9982], ["Ga", 0.6681, 0.3359, 0.001], ["Ga", 0.8417, 0.6664, 0.9979], ["Ga", 0.8345, 0.1674, 0.0019], ["N", 0.1693, 0.6675, 0.0146], ["N", 0.3384, 0.0058, 0.0138], ["N", 0.1653, 0.1664, 0.013], ["N", 0.3324, 0.4972, 0.0137], ["N", 0.5017, 0.8344, 0.014], ["N", 0.503, 0.3371, 0.0145], ["N", 0.6723, 0.6659, 0.0121], ["N", 0.8331, 0.9988, 0.0136], ["N", 0.6646, 0.1658, 0.0129], ["N", 0.8369, 0.5006, 0.0139], ["N", 0.9992, 0.835, 0.0141], ["N", 0.0038, 0.3331, 0.0147], ["Ga", 0.1673, 0.6662, 0.056], ["Ga", 0.3353, 0.0018, 0.0556], ["Ga", 0.1661, 0.167, 0.055], ["Ga", 0.3326, 0.499, 0.0552], ["Ga", 0.5002, 0.8338, 0.0554], ["Ga", 0.5004, 0.3343, 0.0558], ["Ga", 0.6678, 0.6663, 0.0547], ["Ga", 0.8333, 0.9994, 0.0555], ["Ga", 0.6657, 0.1661, 0.0552], ["Ga", 0.8339, 0.5007, 0.0555], ["Ga", 0.9987, 0.8334, 0.0556], ["Ga", 0.0015, 0.3335, 0.0558], ["N", 0.0, 0.5, 0.0693], ["N", 0.1667, 0.8333, 0.0693], ["N", 0.0, 0.0, 0.0693], ["N", 0.1667, 0.3333, 0.0693], ["N", 0.3333, 0.6667, 0.0693], ["N", 0.3333, 0.1667, 0.0693], ["N", 0.5, 0.5, 0.0693], ["N", 0.6667, 0.8333, 0.0693], ["N", 0.5, 0.0, 0.0693], ["N", 0.6667, 0.3333, 0.0693], ["N", 0.8333, 0.6667, 0.0693], ["N", 0.8333, 0.1667, 0.0693], ["Ga", 0.0, 0.5, 0.1112], ["Ga", 0.1667, 0.8333, 0.1112], ["Ga", 0.0, 0.0, 0.1112], ["Ga", 0.1667, 0.3333, 0.1112], ["Ga", 0.3333, 0.6667, 0.1112], ["Ga", 0.3333, 0.1667, 0.1112], ["Ga", 0.5, 0.5, 0.1112], ["Ga", 0.6667, 0.8333, 0.1112], ["Ga", 0.5, 0.0, 0.1112], ["Ga", 0.6667, 0.3333, 0.1112], ["Ga", 0.8333, 0.6667, 0.1112], ["Ga", 0.8333, 0.1667, 0.1112], ["N", 0.1667, 0.6667, 0.1249], ["N", 0.3333, 1.0, 0.1249], ["N", 0.1667, 0.1667, 0.1249], ["N", 0.3333, 0.5, 0.1249], ["N", 0.5, 0.8333, 0.1249], ["N", 0.5, 0.3333, 0.1249], ["N", 0.6667, 0.6667, 0.1249], ["N", 0.8333, 1.0, 0.1249], ["N", 0.6667, 0.1667, 0.1249], ["N", 0.8333, 0.5, 0.1249], ["N", 0.0, 0.8333, 0.1249], ["N", 1.0, 0.3333, 0.1249], ["Ga", 0.1667, 0.6667, 0.1667], ["Ga", 0.3333, 1.0, 0.1667], ["Ga", 0.1667, 0.1667, 0.1667], ["Ga", 0.3333, 0.5, 0.1667], ["Ga", 0.5, 0.8333, 0.1667], ["Ga", 0.5, 0.3333, 0.1667], ["Ga", 0.6667, 0.6667, 0.1667], ["Ga", 0.8333, 1.0, 0.1667], ["Ga", 0.6667, 0.1667, 0.1667], ["Ga", 0.8333, 0.5, 0.1667], ["Ga", 0.0, 0.8333, 0.1667], ["Ga", 1.0, 0.3333, 0.1667], ["N", 0.0, 0.5, 0.1804], ["N", 0.1667, 0.8333, 0.1804], ["N", 0.0, 0.0, 0.1804], ["N", 0.1667, 0.3333, 0.1804], ["N", 0.3333, 0.6667, 0.1804], ["N", 0.3333, 0.1667, 0.1804], ["N", 0.5, 0.5, 0.1804], ["N", 0.6667, 0.8333, 0.1804], ["N", 0.5, 0.0, 0.1804], ["N", 0.6667, 0.3333, 0.1804], ["N", 0.8333, 0.6667, 0.1804], ["N", 0.8333, 0.1667, 0.1804], ["Ga", 0.0, 0.5, 0.2223], ["Ga", 0.1667, 0.8333, 0.2223], ["Ga", 0.0, 0.0, 0.2223], ["Ga", 0.1667, 0.3333, 0.2223], ["Ga", 0.3333, 0.6667, 0.2223], ["Ga", 0.3333, 0.1667, 0.2223], ["Ga", 0.5, 0.5, 0.2223], ["Ga", 0.6667, 0.8333, 0.2223], ["Ga", 0.5, 0.0, 0.2223], ["Ga", 0.6667, 0.3333, 0.2223], ["Ga", 0.8333, 0.6667, 0.2223], ["Ga", 0.8333, 0.1667, 0.2223], ["N", 0.1667, 0.6667, 0.236], ["N", 0.3333, 1.0, 0.236], ["N", 0.1667, 0.1667, 0.236], ["N", 0.3333, 0.5, 0.236], ["N", 0.5, 0.8333, 0.236], ["N", 0.5, 0.3333, 0.236], ["N", 0.6667, 0.6667, 0.236], ["N", 0.8333, 1.0, 0.236], ["N", 0.6667, 0.1667, 0.236], ["N", 0.8333, 0.5, 0.236], ["N", 0.0, 0.8333, 0.236], ["N", 1.0, 0.3333, 0.236], ["H", 0.3333, 1.0, 0.2578], ["H", 0.1667, 0.1667, 0.2578], ["H", 0.3333, 0.5, 0.2578], ["H", 0.5, 0.8333, 0.2578], ["H", 0.6667, 0.6667, 0.2578], ["H", 0.6667, 0.1667, 0.2578], ["H", 0.8333, 0.5, 0.2578], ["H", 0.0, 0.8333, 0.2578], ["H", 1.0, 0.3333, 0.2578], ["O", 0.6505, 0.8119, 0.9608], ["O", 0.418, 0.7675, 0.9121], ["Ta", 0.4368, 0.961, 0.9201], ["Al", 0.3431, 0.8245, 0.6567], ["O", 0.2022, 0.2836, 0.6783], ["N", 0.9327, 0.2588, 0.6873], ["Ta", 0.1426, 0.0758, 0.7535], ["O", 0.5334, 0.8551, 0.8306], ["Ta", 0.5972, 0.5003, 0.7098], ["Ta", 0.8555, 0.1243, 0.722], ["Ta", 0.9755, 0.3289, 0.9396], ["O", 0.9585, 0.1416, 0.8294], ["Ta", 0.3074, 0.914, 0.7233], ["O", 0.8388, 0.9796, 0.6926], ["O", 0.7638, 0.1089, 0.8657], ["N", 0.0018, 0.8502, 0.9093], ["O", 0.8556, 0.1854, 0.9633], ["O", 0.7625, 0.5251, 0.9022], ["O", 0.2599, 0.9142, 0.9168], ["O", 0.2657, 0.3152, 0.8075], ["O", 0.3126, 0.2506, 0.7552], ["Ta", 0.0128, 0.0327, 0.9207], ["O", 0.5471, 0.1611, 0.9144], ["O", 0.1756, 0.5008, 0.6911], ["Ta", 0.4876, 0.1762, 0.6692], ["Ta", 0.6409, 0.2036, 0.7381], ["Ta", 0.411, 0.6604, 0.8353], ["O", 0.3514, 0.2246, 0.963], ["O", 0.3831, 0.5962, 0.7974], ["O", 0.8516, 0.4905, 0.8175], ["O", 0.302, 0.0336, 0.6865], ["N", 0.4433, 0.0794, 0.7389], ["O", 0.1725, 0.841, 0.9653], ["Ta", 0.6546, 0.3627, 0.8126], ["Ta", 0.5037, 0.6787, 0.9393], ["Ta", 0.0063, 0.4613, 0.7071], ["O", 0.014, 0.8464, 0.677], ["O", 0.1788, 0.8284, 0.6426], ["O", 0.939, 0.9987, 0.8789], ["Ta", 0.8333, 0.842, 0.6684], ["O", 0.6672, 0.2842, 0.7775], ["Al", 0.7798, 0.2676, 0.6648], ["O", 0.6651, 0.363, 0.9621], ["O", 0.0302, 0.703, 0.8567], ["O", 0.0018, 0.1133, 0.7411], ["O", 0.129, 0.9946, 0.8467], ["O", 0.8649, 0.4523, 0.6781], ["N", 0.0097, 0.0222, 0.6441], ["O", 0.938, 0.1559, 0.913], ["O", 0.4974, 0.5859, 0.8549], ["O", 0.707, 0.8311, 0.6406], ["O", 0.157, 0.2555, 0.8632], ["Ta", 0.2374, 0.5868, 0.8987], ["O", 0.8492, 0.1951, 0.6379], ["O", 0.4679, 0.9855, 0.6412], ["O", 0.4843, 0.9773, 0.959], ["O", 0.3335, 0.6673, 0.6426], ["O", 0.3608, 0.8347, 0.6932], ["O", 0.1976, 0.1671, 0.9155], ["O", 0.3515, 0.6626, 0.962], ["Ta", 0.9788, 0.2194, 0.8705], ["N", 0.6312, 0.1799, 0.6914], ["O", 0.4308, 0.4753, 0.6375], ["N", 0.689, 0.0559, 0.7412], ["O", 0.6465, 0.2824, 0.6401], ["Ta", 0.2228, 0.6069, 0.7673], ["Ta", 0.5957, 0.0344, 0.8483], ["O", 0.4799, 0.5079, 0.9599], ["O", 0.2607, 0.4687, 0.754], ["O", 0.6187, 0.4212, 0.8512], ["O", 0.9893, 0.9966, 0.9596], ["Ta", 0.6663, 0.3488, 0.9235], ["O", 0.8719, 0.309, 0.7332], ["O", 0.137, 0.3618, 0.6347], ["O", 0.6799, 0.4061, 0.7256], ["O", 0.5821, 0.1757, 0.829], ["O", 0.3174, 0.7851, 0.7524], ["Ta", 0.3388, 0.335, 0.9349], ["O", 0.1436, 0.9205, 0.7365], ["O", 0.0653, 0.5434, 0.7459], ["O", 0.1406, 0.6073, 0.8038], ["O", 0.3404, 0.5033, 0.9151], ["O", 0.4965, 0.3761, 0.9109], ["N", 0.0942, 0.0331, 0.7907], ["O", 0.8437, 0.6778, 0.6404], ["O", 0.1114, 0.6384, 0.914], ["Ta", 0.0284, 0.2059, 0.6589], ["O", 0.3129, 0.13, 0.6387], ["O", 0.5282, 0.521, 0.7456], ["O", 0.4979, 0.3391, 0.6847], ["O", 0.8299, 0.3358, 0.9186], ["O", 0.6117, 0.6682, 0.9076], ["Ta", 0.3882, 0.4229, 0.7749], ["O", 0.894, 0.6667, 0.9596], ["Ta", 0.0257, 0.5542, 0.8365], ["Ta", 0.0533, 0.7463, 0.9363], ["Ta", 0.1267, 0.1456, 0.8245], ["O", 0.4503, 0.5482, 0.6936], ["O", 0.0211, 0.5571, 0.6353], ["Ta", 0.3167, 0.4848, 0.6664], ["O", 0.4715, 0.9725, 0.8768], ["O", 0.0658, 0.661, 0.6982], ["O", 0.9731, 0.3803, 0.8525], ["O", 0.0841, 0.3956, 0.901], ["O", 0.1604, 0.3299, 0.957], ["O", 0.7916, 0.7203, 0.8591], ["O", 0.0181, 0.4844, 0.9625], ["Al", 0.1689, 0.9886, 0.6588], ["Ta", 0.9804, 0.6516, 0.6626], ["N", 0.2443, 0.6138, 0.858], ["Ta", 0.9826, 0.8505, 0.8681], ["Ta", 0.6464, 0.5636, 0.8782], ["O", 0.5433, 0.4301, 0.7972], ["O", 0.7409, 0.6708, 0.6928]]}, "definitions": "The barrier for holes is the channel's valence edge less the insulator's, and that for electrons is the insulator's conduction edge less the channel's. By our own rule, the glass's valence edge passes over one filled level for every 20 anions, which in oxides usually puts it 0.2 to 0.7 eV under the highest, and with nitrogen can put it further. Its conduction edge passes over up to as many empty levels that are spread over fewer than ten atoms.", "run_times": ["r²SCAN and HSE06 on the channel's crystal (4 atoms): 11 s on 16 vCPUs (Intel Xeon).", "melt, quench and vibrations of the glass with PET-MAD, 6 runs (102 atoms): 1,990 to 2,367 s each on 4 vCPUs (AMD EPYC).", "r²SCAN relaxation of the glass in the DFT code, 6 runs (102 atoms): 331 to 698 s each on 16 vCPUs (Intel Xeon).", "levels of the glass in the DFT code, once with HSE06 and twice with dielectric-dependent PBE0, 6 runs (102 atoms): 320 to 874 s each on 16 vCPUs (Intel Xeon).", "melt and quench of the insulator on the channel with PET-MAD, 10 runs (282 atoms): 1,051 to 4,393 s each on 16 vCPUs (AMD EPYC, Intel Xeon).", "r²SCAN relaxation of the stack in the DFT code, 10 runs (372 atoms): 509 to 1,894 s each on 16 vCPUs (Intel Xeon)."]}